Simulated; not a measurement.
{"formula": "AlNpF6", "space_group": "Fm-3m", "property": "magnetic ground state among collinear orders", "method": {"name": "r²SCAN", "program": "dft", "known_error": "On compounds of Ce, Yb and the actinides in our tests, it told rightly whether a magnet has a net moment or is an antiferromagnet in 29 of 41, and gave moments to 30 of 43 that have no magnetic order."}, "notes": ["The moments are spins alone, and a site's is that within a sphere whose radius is about 0.4 of its atom's shortest bond.", "A partly filled 5f shell has several states in r²SCAN, and a calculation can end in one that is up to 0.1 eV per atom above the lowest, with another gap and another ranking of the magnetic orders.", "The moments on neptunium are the spins alone, without the orbital moment, which opposes the spin and is usually as large or larger. The real moments on neptunium, and their order, may be quite different, or they may vanish.", "r²SCAN puts the filled 5f levels of neptunium too high and the empty ones too low, so the real gap may be much wider than r²SCAN's, as it was by 1.5 to 2 eV in our tests of three dioxides."], "caution": "Some of these results are doubtful; see the notes after them.", "values": {"magnetic_order": "ferromagnetic", "kind_of_order_is_decided_in_this_method": false, "net_moment_μB_per_formula_unit": 4.0, "magnetisation_T": 0.33, "site_moments_μB": {"Np": 3.46}, "list_of_orders_from_another_structure_or_filling": [{"order": "spins opposed in half of the Np–Np pairs at 5.80 Å", "energy_meV_per_magnetic_atom": -417}, {"order": "spins opposed in 2/3 of the Np–Np pairs at 5.80 Å", "energy_meV_per_magnetic_atom": -0.2}, {"order": "parallel spins", "energy_meV_per_magnetic_atom": 0}]}, "structure": {"cell": {"a": 8.245}, "sites": [["Al", "4a", 0, 0, 0], ["Np", "4b", 0.5, 0.5, 0.5], ["F", "24e", 0.2192, 0, 0]], "relaxed_in": "r²SCAN", "starting_structure": "a calculated one from the Alexandria database"}, "ground_state": {"method": "r²SCAN", "program": "dft", "energy_above_hull_meV_per_atom": 113}, "notes_on_the_results": {"notes": ["By their coarse meshes of k-points, the list's energies can be several meV off.", "The magnetic order is undecided, since the lowest states are too close to rank with confidence. One of them has opposed spins and no net moment, and the values are for another.", "This is the lowest state found from three collinear starts. The list's distances and energies, per Np, are from rougher runs with fewer k-points, on the structure to which parallel spins first relaxed. With the two compared states relaxed and with the full k-points, the best other state lies 0.1 meV per Np higher.", "Parallel spins gain 589 meV per Np by a distortion that changes the crystal's symmetry, to which an opposed order led, and the comparison allows for that. Much of that gain may come from another filling of the f orbitals, and not from the atoms' moves.", "A distortion to a lower symmetry strains the crystal by up to 2.4% and shifts atoms by up to 0.03 Å, which is averaged out in the structure that is given.", "The list is from before parallel spins gained 589 meV per Np, so its differences hold much of that gain, and aren't couplings of the spins.", "Its bands and formation energy have no values with spin–orbit coupling, since the further runs for that didn't find the crystal's gap again, even without the coupling.", "The sizes of their spin moments in μB with the coupling, and in brackets without it, are: Np 3.33 (3.45), net 3.88 (4.00) per formula unit."]}}